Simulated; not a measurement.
{"formula": "Ti6Au2ON", "space_group": "Fm-3m", "property": "Bader charges", "method": {"name": "r²SCAN, with Bader's analysis of the density", "program": "our DFT code", "known_error": "In our tests on over 100 crystals, our DFT code's and VASP's mean charges of an element differed by 0.01 e in the median, and by about 0.3 e at most, in perchlorates, where our DFT code's match a calculation with all the electrons."}, "notes": ["A Bader charge is not an oxidation state: in a salt it's usually smaller, and in an alloy it also counts how the atoms share the space.", "Our own script averages the atoms' charges, and gives any maximum of the density on a bond between two like atoms of a non-metal or metalloid to those atoms.", "Electrons between the atoms, as in an electride, count as an atom's unless the density has a maximum there.", "The values leave out spin–orbit coupling.", "The remaining notes are on the crystal's structure and ground state.", "r²SCAN can give a metal moments that are too large, or that the real one lacks, and can choose the wrong order."], "structure": {"cell": {"a": 8.233}, "sites": [["Ti", "24e", 0.2523, 0, 0], ["Au", "8c", 0.25, 0.25, 0.25], ["O", "4a", 0, 0, 0], ["N", "4b", 0.5, 0.5, 0.5]], "relaxed_in": "r²SCAN", "starting_structure": "a calculated one from the Alexandria database"}, "values": {"mean_charges_e": {"Ti": 1.39, "Au": -2.38, "O": -1.55, "N": -2.02}, "mean_basin_volumes_Å3": {"Ti": 10.4, "Au": 28.3, "O": 9.8, "N": 11.0}}, "ground_state": {"method": "r²SCAN", "program": "our DFT code", "energy_above_hull_meV_per_atom": 0, "magnetic_order": "ferromagnetic"}, "run_times": {"this_property": ["Our DFT code, r²SCAN single point with Bader charges (10 atoms, 864 k-points, spin-polarised): 43 s on 4 vCPUs (AMD EPYC)."]}}